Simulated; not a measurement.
{"formula": "ScIr2PdB", "space_group": "P4/mmm", "property": "Bader charges", "method": {"name": "r²SCAN, with Bader's analysis of the density", "program": "our DFT code", "known_error": "In our tests on over 100 crystals, our DFT code's and VASP's mean charges of an element differed by 0.01 e in the median, and by about 0.3 e at most, in perchlorates, where our DFT code's match a calculation with all the electrons."}, "notes": ["A Bader charge is not an oxidation state: in a salt it's usually smaller, and in an alloy it also counts how the atoms share the space.", "Our own script averages the atoms' charges, and gives any maximum of the density on a bond between two like atoms of a non-metal or metalloid to those atoms.", "Electrons between the atoms, as in an electride, count as an atom's unless the density has a maximum there.", "The values leave out spin–orbit coupling."], "values": {"mean_charges_e": {"Sc": 1.74, "Ir": -0.75, "Pd": -0.33, "B": 0.08}, "mean_basin_volumes_Å3": {"Sc": 10.1, "Ir": 19.4, "Pd": 16.3, "B": 5.7}}, "structure": {"cell": {"a": 4.123, "c": 4.174}, "sites": [["Sc", "1a", 0, 0, 0], ["Ir", "2e", 0, 0.5, 0.5], ["Pd", "1c", 0.5, 0.5, 0], ["B", "1d", 0.5, 0.5, 0.5]], "relaxed_in": "r²SCAN", "starting_structure": "a calculated one from the Alexandria database"}, "ground_state": {"method": "r²SCAN", "program": "our DFT code", "energy_above_hull_meV_per_atom": 109, "magnetic_order": "none"}, "run_times": {"this_property": ["Our DFT code, r²SCAN single point with Bader charges (5 atoms, 1,152 k-points): 26 s on 4 vCPUs (Intel Xeon)."]}}